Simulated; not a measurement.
{"formula": "NbPd3Se4", "space_group": "P-43m", "property": "optical response and colour of a metal", "method": {"name": "r²SCAN+rVV10", "program": "dft", "known_error": "In our tests on 21 metals, its reflectance near 633 nm missed the measured one by 4 percentage points in the median, but by 19 to 28 in copper, TiN and AuAl₂, and in an earlier test by 38 in VN."}, "notes": ["The spectrum is that of independent particles, without local fields or spin–orbit coupling. The free electrons' damping isn't calculated, but taken as 0.1 eV. The transitions between bands are smeared by 0.1 eV, and their lifetimes, which would smooth peaks and dips, are left out.", "A reflectance is a flat surface's at normal incidence, and the colour is that of its mirror reflection in daylight. They and ε are means over polarisations. The film is free-standing and has that mean ε, and the sunlight is AM1.5G. The sphere is far smaller than the wavelength, and a value for a range is a mean over photon energy. The dip is the lowest clear local minimum from 390 to 750 nm, and its place is only rough.", "The lowest plasmon is taken as the first energy at which ε₁ rises through zero with an ε₂ under 2, or under 5 if that zero is sharp. The strongest peak of energy loss can lie far higher."], "values": {"unscreened_plasma_energy_of_free_electrons_eV": 2.6, "lowest_plasmon_eV": 1.83, "interband_onset_eV": null, "width_of_clear_window_above_plasmon_eV": 0.0, "reflectance_percent": {"450 nm": 32, "550 nm": 25, "633 nm": 18, "650 nm": 17}, "permittivity_at_633_nm": {"ε1": 3.4, "ε2": 3.4}, "dip_in_reflectance": {"wavelength_nm": 650, "reflectance_percent": 17}, "interband_ε2": {"0.5 eV": 35, "0.75 eV": 13, "1 eV": 5.7, "1.25 eV": 6.8, "1.5 eV": 14, "2 eV": 3.6, "3 eV": 5.6, "5 eV": 4.5}, "colour_CIELAB": {"L*": 57, "a*": -5, "b*": -10, "C*": 11}, "sunlight_absorbed_by_an_opaque_piece_percent": 62, "daylight_through_a_10_nm_film_percent": 59, "absorption_of_a_small_sphere_in_water_um2_per_um3": {"400 to 700 nm": 16, "700 to 1350 nm": 13}, "mean_interband_ε2_from_800_to_2500_nm": 12}, "structure": {"cell": {"a": 5.795}, "sites": [["Pd", "3c", 0, 0.5, 0.5], ["Nb", "1b", 0.5, 0.5, 0.5], ["Se", "4e", 0.2523, 0.2523, 0.2523]], "relaxed_in": "r²SCAN+rVV10", "starting_structure": "a calculated one from the Alexandria database"}, "ground_state": {"method": "r²SCAN+rVV10", "program": "dft", "energy_above_hull_meV_per_atom": 145, "magnetic_order": "none"}, "notes_on_the_results": {"notes": ["The mean ε₁ first rises through zero at 1.07 eV, but with an ε₂ of 6.6 that is too damped to count as a plasmon. The lowest zero that is sharp, or has little loss, is the plasmon at 1.83 eV.", "Up to 8 eV, the mean ε₂ of the transitions between bands has 5 peaks, of which the lowest in energy and the most prominent are 14 at 1.5 eV, 8.0 at 2.8 eV, 12 at 3.6 eV and 7.3 at 4.7 eV. It is already over 1 at 0.3 eV, the lowest energy that is looked at, so no onset is given. It is over 1 at the plasmon, so no clear window, in which it would stay under 1, opens there.", "Between 0.5 and 5 eV, a small sphere of it in water absorbs with its most prominent peak at 1.78 eV, where its cross-section for each volume is 37 μm² per μm³ and ε is −1.8 + 4.5i. By 5 eV that cross-section has risen further, to 75. The sphere's plasmon needs ε₁ near −3.5 and a small ε₂."]}, "run_times": {"this_property": ["r²SCAN+rVV10 single point with independent-particle optics (8 atoms, 500 k-points, 142 bands, k·p interpolation between the k-points): 60 s on 4 vCPUs (AMD EPYC)."]}}